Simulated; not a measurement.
{"formula": "MgSeO4", "space_group": "Cmcm", "property": "point defect", "of": {"defect": "S on O's site", "site": ["O", "8f", 0, 0.2444, 0.0406]}, "method": {"name": "HSE06 supercell at one k-point, with the atoms held where r²SCAN left them after a search in PBEsol, and corrected for its size", "program": "VASP 6.6.1, with our DFT code for the band gap and the permittivities, and pydefect 0.10.1 for the correction", "known_error": "This sort of defect wasn't checked systematically, but donors' levels deeper than 0.1 eV were 0.3 eV from measured ones on average, and anion vacancies' 0.5 eV; it binds localised holes less deeply than our study in r²SCAN, by up to 2 eV in the widest gaps."}, "notes": ["VASP then ran HSE06 on six of the defect's structures and on the perfect cell, with the atoms held. Those are the states that were stable in r²SCAN or might become so, and the hybrid hasn't tested any other charge. The valence-band top is the perfect cell's highest level, moved by r²SCAN's step from its k-point to the true top, and the gap of 5.3 eV is HSE06's by our DFT code.", "An electron that might trap itself beside it wasn't sought. Only the nearest neighbours are listed, so longer bonds may be left out.", "The remaining notes are on the crystal's structure and ground state.", "The gap in r²SCAN is typically 20 to 30% too narrow, by our tests."], "caution": "Some of these results are doubtful; see the notes after them.", "structure": {"cell": {"a": 5.441, "b": 8.197, "c": 6.504}, "sites": [["Mg", "4a", 0, 0, 0], ["Se", "4c", 0, 0.3517, 0.25], ["O", "8f", 0, 0.2444, 0.0406], ["O", "8g", 0.2472, 0.4717, 0.25]], "relaxed_in": "r²SCAN", "starting_structure": "a calculated one from the Materials Project"}, "values": {"host_band_gap_eV": 5.34, "stable_charges": [2, 1, 0], "transition_levels": [{"charges": "+2/+1", "above_valence_band_eV": 2.59, "below_conduction_band_eV": 2.75}, {"charges": "+1/0", "above_valence_band_eV": 3.32, "below_conduction_band_eV": 2.03}]}, "ground_state": {"method": "r²SCAN", "program": "our DFT code", "energy_above_hull_meV_per_atom": 0, "magnetic_order": "none"}, "notes_on_the_results": {"notes": ["Charges from +4 to −2 were calculated, in a supercell of 96 atoms whose images lie 10.9 Å apart. There, at one mean-value k-point, away from Γ, VASP relaxed 26 defect structures with PBEsol, and then, with r²SCAN, the best at each charge that the defect held. A relaxation stops, often at its first step in the second functional, once it is predicted to gain under 4 meV more in the first or 8 meV in the second, and that gain is counted. One that runs out of steps may have up to 50 meV left. The size correction (after Kumagai and Oba) uses a static permittivity of 5.5 to 9.4 by axis. Of two sites it is on the one that is lowest at a charge of 0, by 0.07 eV in PBEsol. Its other charges were started only there, and on another site its levels may differ.", "As the Fermi level rises through the gap, the defect's charge goes from +2 to +1, then 0. (+2/+1) lies 2.59 eV above the valence-band top and 2.75 eV below the conduction-band bottom. (+1/0) lies 3.32 eV above the valence-band top and 2.03 eV below the conduction-band bottom. No negative state was found to be stable in the gap (though the crossing (0/−2) lies only 0.25 eV inside the conduction band).", "Counting from the valence-band top, the study from r²SCAN's energies, in the same gap, has (+2/+1) unsettled at 2.31 eV; (+1/0) at 3.37 eV. That study's energy at a charge of +1 isn't plain r²SCAN's, whose self-interaction tends to spread a carrier. The trapped hole's energy is taken from its orbital, as calculated in the same structure without that carrier.", "At a charge of 0, it has 2 O at 1.61 Å, where O had 1 Se at 1.62 Å and 1 Mg at 2.02 Å (of which 1 Mg is now 3.11 Å away and 1 Se is now 2.97 Å away), and lies 1.8 Å off the site, and 2 O atoms have moved 2.5 to 2.9 Å off their sites. At a charge of +1, with one unpaired electron and 90% of the atoms' spin on one Se and four O, it has 3 O at 1.51 to 1.66 Å, where O had 1 Se at 1.62 Å and 1 Mg at 2.02 Å (of which 1 Mg is now 3.04 Å away and 1 Se is now 2.87 Å away), and lies 1.8 Å off the site, and 2 O atoms have moved 2.5 to 2.7 Å off their sites. At a charge of +2, it has 3 O at 1.49 to 1.65 Å, where O had 1 Se at 1.62 Å and 1 Mg at 2.02 Å (of which 1 Mg is now 3.12 Å away and 1 Se is now 2.75 Å away), and lies 1.8 Å off the site, and 2 O atoms have moved 2.6 to 2.8 Å off their sites.", "At a charge of +2, HSE06 leaves a force of 1.1 eV/Å, net of any in the perfect cell, on an atom, so that state might gain up to some tenths of an eV by relaxing. With self-interaction taken out, the study in r²SCAN traps a hole 3.37 eV from the valence-band top, at a charge of +1. Methods can differ by half an eV or more on such a carrier, even on one structure.", "HSE06 often makes so wide a gap too narrow, by a few tenths of an eV or, in the widest, by over 2 eV, so levels may lie further from one edge or both than is given, and one just inside the true gap may be missed."]}, "run_times": {"this_property": ["Our DFT code, r²SCAN single point (12 atoms, 60 k-points): 7 s on 4 vCPUs (AMD EPYC).", "Our DFT code, HSE06 single point with band energies (12 atoms, 45 k-points, bands at 2 k-points): 25 s on 16 vCPUs (AMD EPYC).", "Our DFT code, r²SCAN single point with band energies (12 atoms, 180 k-points, bands at 4 k-points): 11 s on 4 vCPUs (AMD EPYC).", "Our DFT code, r²SCAN DFPT Γ-point phonons, permittivity and Born charges with their ground state (12 atoms, 60 k-points, further k-points of its own for the field's response): 22 s on 16 vCPUs (AMD EPYC).", "pydefect, finite-size charge corrections, 36 runs: 2 to 4 s each on 4 vCPUs (AMD EPYC), summing to 1.7 min.", "Its runs, timed or not, include those on the perfect crystal, and the semilocal search for the defect's structures."]}}